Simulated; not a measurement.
{"formula": "C16H14N2OS", "space_group": "P2_1", "property": "Bader charges", "method": {"name": "r²SCAN+rVV10, with Bader's analysis of the density", "program": "our DFT code", "known_error": "In our tests on over 100 crystals, our DFT code's and VASP's mean charges of an element differed by 0.01 e in the median, and by about 0.3 e at most, in perchlorates, where our DFT code's match a calculation with all the electrons."}, "notes": ["Sites are numbered by element in the order of the structure's list, and are given only where an element's atoms differ by 0.05 e or more.", "A Bader charge is not an oxidation state: in a salt it's usually smaller, and in an alloy it also counts how the atoms share the space.", "Our own script averages the atoms' charges, and gives any maximum of the density on a bond between two like atoms of a non-metal or metalloid to those atoms."], "caution": "The crystal's structure or ground state is in some doubt; see the notes after the results.", "values": {"mean_charges_e": {"C": 0.18, "H": 0.06, "O": -1.2, "N": -1.26, "S": 0.12}, "charges_of_unlike_sites_e": {"C1": -0.03, "C2": 1.03, "C3": -0.03, "C4": -0.02, "C5": -0.01, "C6": 0.95, "C7": 0.02, "C8": -0.05, "C9": -0.21, "C10": 0.22, "C11": 0.05, "C12": 0.06, "C13": 0.95, "C14": 0.06, "C15": -0.13, "C16": -0.02, "H1": 0.08, "H2": 0.04, "H3": 0.08, "H4": 0.08, "H5": 0.06, "H6": 0.07, "H7": 0.06, "H8": 0.03, "H9": 0.12, "H10": 0.09, "H11": 0.02, "H12": 0.01, "H13": 0.01, "H14": 0.03}, "mean_basin_volumes_Å3": {"C": 9.3, "H": 6.3, "O": 18.0, "N": 23.4, "S": 26.7}}, "structure": {"cell": {"a": 7.312, "b": 7.414, "c": 12.336, "beta": 95.22}, "sites": [["C", "2a", -0.007, 0, 0.2573], ["C", "2a", 0.0222, 0.0273, 0.7743], ["C", "2a", 0.0126, 0.8693, 0.4358], ["C", "2a", 0.0912, 0.9042, 0.3389], ["C", "2a", 0.1613, 0.4324, 0.5497], ["C", "2a", 0.165, 0.4854, 0.9667], ["C", "2a", 0.1864, 0.5626, 0.7316], ["C", "2a", 0.222, 0.0715, 0.7931], ["C", "2a", 0.2622, 0.5307, 0.6316], ["C", "2a", 0.2573, 0.6366, 0.9264], ["C", "2a", 0.2839, 0.6648, 0.8188], ["C", "2a", 0.3502, 0.964, 0.726], ["C", "2a", 0.3375, 0.7522, 0.0093], ["C", "2a", 0.4275, 0.798, 0.7903], ["C", "2a", 0.4316, 0.1893, 0.2666], ["C", "2a", 0.5072, 0.0824, 0.6941], ["H", "2a", 0.0571, 0.0339, 0.1843], ["H", "2a", 0.0668, 0.6056, 0.1749], ["H", "2a", 0.0872, 0.7936, 0.5007], ["H", "2a", 0.2198, 0.4064, 0.4736], ["H", "2a", 0.2311, 0.2161, 0.7753], ["H", "2a", 0.2291, 0.8584, 0.3286], ["H", "2a", 0.2609, 0.0647, 0.8811], ["H", "2a", 0.2699, 0.9178, 0.652], ["H", "2a", 0.3122, 0.2717, 0.2804], ["H", "2a", 0.3855, 0.0744, 0.216], ["H", "2a", 0.4528, 0.2034, 0.6523], ["H", "2a", 0.4051, 0.6249, 0.234], ["H", "2a", 0.4077, 0.5128, 0.3606], ["H", "2a", 0.5009, 0.8479, 0.8658], ["O", "2a", 0.0437, 0.4192, 0.2919], ["N", "2a", 0.1014, 0.3601, 1.0051], ["N", "2a", 0.3995, 0.846, 0.0782], ["S", "2a", 0.478, 0.6054, 0.6018]], "relaxed_in": "r²SCAN+rVV10", "starting_structure": "a measured one from the Crystallography Open Database"}, "ground_state": {"method": "r²SCAN+rVV10", "program": "our DFT code", "energy_above_hull_meV_per_atom": 255, "magnetic_order": "none"}, "notes_on_the_results": {"notes": ["The remaining notes are on the crystal's structure and ground state.", "Its volume ends 8% smaller than in the measured structure from which it began. The calculation leaves out thermal and zero-point expansion.", "In our tests on crystals of molecules, so narrow a gap in r²SCAN+rVV10 was typically 25 to 40% narrower than HSE06's, which may itself be too narrow."]}, "run_times": {"this_property": ["Our DFT code, r²SCAN+rVV10 single point with Bader charges (68 atoms, 60 k-points): 49 s on 16 vCPUs (AMD EPYC)."]}}